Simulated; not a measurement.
{"material": "amorphous Ge₄₃Te₃₃Se₂₄", "nominal_atomic_percent": {"Ge": 43.0, "Se": 24.0, "Te": 33.0}, "how_its_cells_were_made": "A learned potential (a NEP) cooled 6 melts of about 100 atoms (starting temperature 1200 K) at 0.7 K/ps, under 0.3 GPa, and another, PET-MAD, annealed them. VASP, in r²SCAN+rVV10 without spin, then relaxed each glass's atoms and volume at 0 K. The melts were cooled under a load, which was chosen to bring six trial glasses near their measured densities. So fast a quench leaves more disorder than a real glass has, and the composition may really crystallise or unmix.", "cell": "Number 4 of 6. One cell's values scatter about the glass's.", "atoms_in_the_cell": {"Ge": 43, "Se": 24, "Te": 33}, "structure": {"method": "A learned potential's quench, last relaxed in r²SCAN+rVV10 by our DFT code.", "cubic_cell_side_angstrom": 14.415, "positions_angstrom": {"Ge": [[7.5, 4.09, 3.82], [9.83, 10.2, 9.28], [1.13, 14.25, 6.8], [7.59, 7.04, 7.21], [3.66, 3.97, 1.82], [13.51, 12.13, 4.18], [10.46, 6.54, 9.38], [10.95, 3.8, 5.45], [9.76, 10.13, 12.81], [1.6, 11.18, 0.71], [8.6, 14.22, 9.3], [4.23, 13.02, 8.68], [12.1, 10.05, 1.88], [7.57, 3.91, 10.73], [13.34, 6.51, 7.29], [3.26, 2.33, 8.25], [10.04, 0.98, 3.76], [10.78, 4.17, 2.05], [3.04, 3.36, 5.05], [7.63, 10.6, 14.14], [3.45, 4.08, 12.37], [0.52, 8.02, 4.91], [5.18, 9.09, 6.43], [1.22, 6.63, 10.06], [2.21, 11.16, 5.76], [10.19, 3.39, 13.02], [13.31, 2.92, 13.24], [0.19, 4.04, 0.58], [11.6, 7.14, 13.88], [12.44, 12.11, 0.51], [4.56, 11.45, 13.15], [14.14, 0.18, 0.73], [6.88, 1.33, 7.85], [5.3, 0.64, 11.43], [5.66, 12.28, 2.43], [12.01, 13.65, 11.65], [6.77, 3.8, 14.28], [11.91, 13.52, 8.15], [6.71, 3.34, 6.21], [7.39, 10.35, 8.57], [2.05, 5.3, 13.99], [9.27, 11.96, 2.83], [2.14, 8.32, 12.79]], "Se": [[2.11, 13.25, 4.69], [8.47, 2.42, 2.39], [6.11, 8.16, 8.79], [0.4, 6.66, 12.67], [3.23, 7.99, 10.73], [12.6, 7.16, 5.17], [7.98, 4.76, 7.73], [5.68, 2.55, 9.72], [4.43, 4.29, 6.81], [12.02, 4.17, 11.67], [9.76, 8.0, 7.41], [6.34, 7.25, 5.24], [1.32, 10.56, 12.77], [9.52, 2.0, 5.99], [3.86, 10.49, 1.02], [10.56, 8.27, 1.44], [11.46, 2.11, 0.22], [12.29, 2.92, 3.73], [1.28, 2.36, 6.41], [0.87, 2.19, 1.84], [10.15, 12.94, 0.83], [6.77, 10.88, 6.3], [6.04, 9.43, 12.87], [1.91, 13.48, 0.97]], "Te": [[3.26, 7.43, 0.56], [6.62, 13.05, 14.34], [1.92, 3.9, 10.28], [5.72, 5.42, 12.24], [3.49, 9.41, 4.38], [8.37, 1.73, 12.24], [9.42, 12.25, 11.36], [7.77, 13.59, 4.09], [6.27, 12.25, 10.08], [2.86, 14.36, 10.43], [12.35, 10.07, 12.99], [6.02, 5.47, 2.08], [12.18, 4.21, 7.71], [2.12, 5.28, 3.65], [7.42, 10.06, 2.33], [1.55, 6.64, 7.15], [11.07, 10.69, 4.3], [3.1, 10.74, 8.18], [9.6, 12.63, 7.3], [11.18, 1.09, 9.68], [13.02, 5.9, 1.53], [14.17, 10.43, 6.23], [0.26, 9.45, 2.26], [8.97, 8.2, 11.2], [9.55, 5.74, 4.29], [0.09, 0.79, 12.45], [12.93, 14.31, 5.86], [12.75, 7.94, 9.41], [4.85, 0.1, 6.62], [9.1, 5.48, 14.04], [4.22, 1.92, 13.6], [4.43, 1.93, 3.43], [13.39, 12.2, 9.76]]}}, "density": {"method": "The volume that VASP's r²SCAN+rVV10 gave after the learned potential's quench.", "known_error": "It was about 4% under the measured density in 32 chalcogenide glasses and films.", "g_per_cm3": 5.12}, "thermal_conductivity": {"method": "Calculated by the harmonic theory of Allen and Feldman, in r²SCAN+rVV10 without spin, by our plane-wave PAW DFT code. That relaxed the cell's atoms again at its volume, to 0.003 eV/Å, and found its force constants by perturbation theory, at 300 eV and Γ. They were interpolated to 4×4×4 wavevectors. The long-ranged forces of the Born charges are left out in this cell, where the filled and empty levels at that k-point, which may be a defect's, lie within 0.5 eV, and the levels there are smeared by 0.05 eV. A mode's diffusivity sums its couplings to the others by the heat flux, and we gave that sum's delta function a Gaussian's standard deviation of 0.35 meV, which is four spacings of the lower half of the modes. The modes have Bose–Einstein statistics, and the structure is frozen at every temperature. Anharmonicity, the long free paths of sound waves, any electrons' heat and a film's interfaces are left out.", "known_error": "It usually reads low, and it failed its check on changes. For about 35 chalcogenide glasses and films at room temperature, it gave a median of about 0.75 of the measured value, and 0.6 to 1.15 for eight in ten. Most bulk selenides read about 0.7, as did Ge₂Sb₂Te₅, the best-measured film, while one laboratory's films and two Te-rich glasses mostly read high. It followed the changes among bulk Ge–Ga–Se glasses, but among like tellurides it did worse than assuming none. Other temperatures are unchecked, and many such glasses soften or crystallise below 600 K.", "at_300_k_w_per_m_k": 0.161, "along_x_y_and_z_at_300_k_w_per_m_k": [0.177, 0.155, 0.151], "by_temperature_w_per_m_k": {"100 K": 0.148, "150 K": 0.156, "200 K": 0.159, "250 K": 0.16, "300 K": 0.161, "400 K": 0.162, "500 K": 0.162, "600 K": 0.162}}, "run_times": ["r²SCAN+rVV10 relaxation, perturbation theory and Allen–Feldman sums in our DFT code (100 atoms): 981 s on 16 vCPUs (AMD EPYC)."]}